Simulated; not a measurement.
{"formula": "BiCuOSe", "space_group": "P4/nmm", "property": "an insulator's band gap by Slater's half-occupation idea, a semilocal stand-in for GW", "method": {"name": "the DFT-1/2 method, starting from the crystal as relaxed in r²SCAN", "program": "VASP 6.6.1; Quantum ESPRESSO 7.5 for the free atoms' tabulated potentials", "run_in": "PBEsol-1/2", "in_general": "Ferreira, Marques and Teles's method (2008) adds to PBEsol the change in an atom's potential on losing half an electron, cut off to give the widest gap. It is self-consistent, without spin–orbit coupling. Against Tran and Blaha's measured gaps (2017), ours average 0.3 eV too wide for 32 semiconductors (at worst 1.0), and too narrow for five wide-gap oxides (0.5), seven wide-gap halides (1.0), and copper(I) oxide and halides (0.9). Quantum ESPRESSO's atomic code gives that change in the potential, and VASP the levels. Our own scripts trim the change, add it to the PAW data, choose the shells and radii, and find the band edges.", "caveats": ["The compounds of copper(I) that we compared with measurement have much Cu d at the top too. On average the gaps of three halides and an oxide came out 0.9 eV too narrow, and those of six chalcopyrites with S, Se or Te 0.3 eV.", "Its base functional and its rule for d shells were kept here partly because the alternatives overshot measured gaps further, and this crystal may have been among those compared."]}, "notes": ["In plain PBEsol, the valence top's projection on the atoms' orbitals is 53% Cu d and 35% Se p. Half an electron was taken from each of Cu 3d and Se 4p."], "structure": {"origin_choice": 2, "cell": {"a": 3.916, "c": 9.035}, "sites": [["Bi", "2c", 0.25, 0.25, 0.3612], ["Cu", "2a", 0.75, 0.25, 0], ["O", "2b", 0.75, 0.25, 0.5], ["Se", "2c", 0.25, 0.25, 0.8276]], "relaxed_in": "r²SCAN", "starting_structure": "a calculated one from the Materials Project"}, "values": {"band_gap_in_PBEsol-1/2_in_eV": 1.4, "excess_of_the_least_direct_gap_over_the_band_gap_in_PBEsol-1/2_in_eV": 0.13}, "notes_on_the_results": {"notes": ["Band gap in PBEsol-1/2, by VASP, on the structure that r²SCAN gave: 1.40 eV, indirect, from a point near k = (0.18, 0.17, 0.06) to Z. The least direct gap is 1.54 eV, at Z. Here k is in the reciprocal axes of the conventional cell.", "The radii were scanned on a coarser k-mesh, where plain PBEsol gives a gap of 0.19 eV. With Cu 3d's potential cut off at 1.09, 1.27 and 1.49 Å, the gap is 1.37, 1.40 and 1.29 eV, against 0.71 without it, so 1.21 Å was taken, at the peak of a curve through those. With Se 4p's potential cut off at 1.87, 2.19 and 2.56 Å, the gap is 1.29, 1.40 and 1.30 eV, against 0.66 without it, so 2.19 Å was taken.", "With the correction, the projection is 47% Cu d and 37% Se p at the valence top, and 53% Bi p, 19% Se s and 11% Bi s at the conduction bottom. The compounds of copper(I) that we compared with measurement have much Cu d at the top too. On average the gaps of three halides and an oxide came out 0.9 eV too narrow, and those of six chalcopyrites with S, Se or Te 0.3 eV. Spin–orbit coupling, which is left out, would lower a bottom of Bi p and narrow the gap.", "Band gap in r²SCAN itself, by our DFT code in the ground state: 0.56 eV, indirect, from a point near k = (0.19, 0.17, 0.01) to Z."]}, "run_times": {"this_calculation": ["VASP, PBEsol-1/2 ground state and band-edge search, with the coarser runs that choose the correction (8 atoms, 128 k-points): 4.0 min on 16 vCPUs (AMD EPYC)."]}}